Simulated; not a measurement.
{"formula": "Rb2TcF6", "space_group": "P-3m1", "property": "infrared spectrum", "method": {"name": "r²SCAN, from the harmonic vibrations at Γ and the Born charges, with those charges from Berry phases, and with the electronic permittivity in HSE06", "program": "dft", "known_error": "In our tests of r²SCAN on 200 measured infrared and Raman lines of 41 crystals, half of the frequencies were within 1.6% and nine in ten within 7%, soft ones worst, but no intensity was compared with a measurement; none of those tests was on a magnet."}, "notes": ["In our tests HSE06's electronic permittivity was 5% below the measured one in MnO, and 7 to 25% below PBEsol+U's in four oxides.", "By symmetry, the optical modes are 3A1g + 4Eg, seen in Raman spectra alone; 3A2u + 4Eu, seen in infrared spectra alone; and A1u + A2g, seen in neither.", "Only a few kinds of bond are examined in naming a mode's motion, so it may also stretch others.", "The magnetic order has less symmetry than the atoms, and the modes are averaged over its domains, so any splitting that it causes is left out.", "The lines are at their harmonic, transverse frequencies. Stability away from Γ wasn't calculated. Intensities are areas, averaged over directions and for a mole of the formula as it's written. A relative one has the largest as 100, and is null where symmetry forbids the line. Brackets give the direction of the field that is absorbed. Only the main shares of the kinetic energy are given.", "The remaining notes are on the crystal's structure and ground state.", "r²SCAN can choose the wrong magnetic order, or give one to a crystal that really has none."], "caution": "The crystal's structure or ground state is in some doubt; see the notes after the results.", "values": {"infrared_active_lines": 7, "strongest_line_cm-1": 553, "its_intensity_km_per_mol": 1059, "total_intensity_km_per_mol": 1883, "highest_polar_longitudinal_frequency_cm-1": 625, "lines": [{"frequency_cm-1": 75, "symmetry": "A1g", "relative_intensity": null, "raman_active": true, "kinetic_energy": "Rb 100%"}, {"frequency_cm-1": 81, "symmetry": "A2g", "relative_intensity": null, "raman_active": false, "kinetic_energy": "F 100%", "motion": "turns TcF₆ groups"}, {"frequency_cm-1": 82, "symmetry": "Eg", "relative_intensity": null, "raman_active": true, "kinetic_energy": "F 62%, Rb 38%", "motion": "turns TcF₆ groups"}, {"frequency_cm-1": 84, "symmetry": "A2u (∥ c)", "relative_intensity": 6, "raman_active": false, "kinetic_energy": "Rb 55%, F 23%, Tc 21%"}, {"frequency_cm-1": 94, "symmetry": "Eg", "relative_intensity": null, "raman_active": true, "kinetic_energy": "Rb 61%, F 39%"}, {"frequency_cm-1": 100, "symmetry": "Eu (⊥ c)", "relative_intensity": 16, "raman_active": false, "kinetic_energy": "Rb 55%, F 26%, Tc 19%"}, {"frequency_cm-1": 203, "symmetry": "Eu (⊥ c)", "relative_intensity": 0, "raman_active": false, "kinetic_energy": "F 100%", "motion": "bends TcF₆ groups"}, {"frequency_cm-1": 219, "symmetry": "A1u", "relative_intensity": null, "raman_active": false, "kinetic_energy": "F 100%", "motion": "bends TcF₆ groups"}, {"frequency_cm-1": 228, "symmetry": "Eg", "relative_intensity": null, "raman_active": true, "kinetic_energy": "F 100%", "motion": "bends TcF₆ groups"}, {"frequency_cm-1": 233, "symmetry": "A2u (∥ c)", "relative_intensity": 4, "raman_active": false, "kinetic_energy": "F 75%, Tc 25%", "motion": "bends TcF₆ groups"}, {"frequency_cm-1": 238, "symmetry": "A1g", "relative_intensity": null, "raman_active": true, "kinetic_energy": "F 100%", "motion": "bends TcF₆ groups"}, {"frequency_cm-1": 265, "symmetry": "Eu (⊥ c)", "relative_intensity": 8, "raman_active": false, "kinetic_energy": "F 77%, Tc 23%", "motion": "bends TcF₆ groups"}, {"frequency_cm-1": 510, "symmetry": "Eg", "relative_intensity": null, "raman_active": true, "kinetic_energy": "F 100%", "motion": "stretches Tc–F antisymmetrically"}, {"frequency_cm-1": 546, "symmetry": "A2u (∥ c)", "relative_intensity": 44, "raman_active": false, "kinetic_energy": "F 72%, Tc 28%", "motion": "stretches Tc–F antisymmetrically"}, {"frequency_cm-1": 553, "symmetry": "Eu (⊥ c)", "relative_intensity": 100, "raman_active": false, "kinetic_energy": "F 67%, Tc 33%", "motion": "stretches Tc–F antisymmetrically"}, {"frequency_cm-1": 596, "symmetry": "A1g", "relative_intensity": null, "raman_active": true, "kinetic_energy": "F 100%", "motion": "stretches Tc–F symmetrically"}]}, "structure": {"cell": {"a": 5.981, "c": 4.759}, "sites": [["Rb", "2d", "1/3", "2/3", 0.2944], ["Tc", "1a", 0, 0, 0], ["F", "6i", 0.157, 0.843, 0.776]], "relaxed_in": "r²SCAN", "starting_structure": "a measured one from the Crystallography Open Database"}, "ground_state": {"method": "r²SCAN", "program": "dft", "energy_above_hull_meV_per_atom": 0, "magnetic_order": "antiferromagnetic"}, "notes_on_the_results": {"notes": ["The Born charges, as means over directions and each element's atoms, are 1.30 for Rb, 3.77 for Tc and −1.06 for F. A line's dipole needn't follow from the mean Born charges, since their principal values run from −1.87 to −0.63 for F.", "The remaining notes are on the crystal's structure and ground state.", "Without a U, the gap in r²SCAN of a compound with moments on an open d shell can be several times too narrow."]}, "run_times": {"this_property": ["r²SCAN finite-difference Γ-point phonons with their ground state (18 atoms, 48 k-points, spin-polarised): 2.1 min on 16 vCPUs (AMD EPYC).", "r²SCAN single point with Berry-phase polarisation, 17 runs (18 atoms, 5×5×5 k-mesh, spin-polarised): 9 to 43 s each on 16 vCPUs (AMD EPYC), summing to 8.6 min.", "HSE06 single point (18 atoms, 18 k-points, spin-polarised): 21 s on 16 vCPUs (AMD EPYC).", "HSE06 DFPT permittivity and Born charges with their ground state (18 atoms, 18 k-points, further k-points of its own for the field's response, spin-polarised): 2.1 min on 32 vCPUs (AMD EPYC).", "Together these used 4.1 vCPU-hours."]}}